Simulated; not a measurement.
{"formula": "CaSn2GeTe4", "space_group": "P2/m", "property": "refractive index and optical absorption", "method": {"name": "r²SCAN+rVV10 by independent particles, moved to HSE06's gap, without excitons, local fields, phonons or spin–orbit coupling", "program": "dft", "known_error": "In our tests on 54 crystals with direct gaps over 1.2 eV, it missed the refractive index measured below the gap by 3% on average, while Abbe numbers were about a quarter too high, and absorption near the edge was often only half the measured."}, "notes": ["The remaining notes are on the crystal's structure and ground state.", "The ground state's two gaps alone don't show whether spin–orbit coupling has inverted the bands.", "With spin–orbit coupling a gap in r²SCAN+rVV10 is usually too narrow, unless the bands are inverted, so it needn't be nearer the real one than the gap without."], "caution": "Some of these results are doubtful; see the notes after them.", "structure": {"cell": {"a": 7.672, "b": 4.413, "c": 7.689, "beta": 109.41}, "sites": [["Ca", "1a", 0, 0, 0], ["Sn", "1e", 0.5, 0.5, 0], ["Sn", "1g", 0.5, 0, 0.5], ["Ge", "1f", 0, 0.5, 0.5], ["Te", "2m", 0.238, 0, 0.7386], ["Te", "2n", 0.2428, 0.5, 0.2552]], "relaxed_in": "r²SCAN+rVV10", "starting_structure": "a calculated one from the Alexandria database"}, "values": {"refractive_index_at_long_wavelengths": 4.91, "electronic_permittivity": 24.1, "refractive_index_at_589_nm": 4.98, "refractive_index_at_589_nm_by_polarisation": {"at 28° from a": 4.49, "at 48° from c": 5.13, "along b": 5.3}, "birefringence_at_long_wavelengths": 0.218, "birefringence_at_589_nm": 0.809, "abbe_number": null, "onset_of_direct_absorption_at_1_per_μm_eV": 0.83, "onset_above_band_gap_eV": 0.32, "onset_of_direct_absorption_at_10_per_μm_eV": 1.23, "direct_absorption_at_589_nm_per_μm": 86, "efficiency_of_an_ideal_solar_cell_0.5_μm_thick_by_direct_absorption_percent": 12.2}, "ground_state": {"method": "r²SCAN+rVV10", "program": "dft", "energy_above_hull_meV_per_atom": 60, "magnetic_order": "none"}, "notes_on_the_results": {"notes": ["Every transition is moved up by 0.23 eV, which makes the least direct gap 0.74 eV, as in HSE06. The band gap in HSE06 is 0.51 eV, and without phonons nothing is absorbed between the two.", "The transition across r²SCAN+rVV10's least direct gap, at Γ, is allowed: its Kane energy 2|p|²/m is 2.92 eV, as a mean over polarisations. Another strong transition lies only 0.08 eV higher, and isn't counted.", "The polarisations' onsets lie close together: their spread, from where one reaches 1 per μm to where all do, is 0.02 eV.", "Up to 8 eV, the mean ε₂, smoothed, has a peak of 41 at 1.9 eV.", "Light of 589 nm lies above the direct gap, so the index there is the real part of a complex one, which we haven't tested and which can change fast with the wavelength. The mean index doesn't rise from 656 nm to 486, where it is 5.83 and 3.45, so it has no Abbe number.", "Sunlight (AM1.5G) offers 66.5 mA/cm² above the band gap of 0.51 eV, of which a film 500 nm thick on a mirror, with no reflection at its front, absorbs 53.8 by direct transitions. With only the radiative loss of a perfect absorber with that gap, a film's efficiency would be 12.2%.", "Spin–orbit coupling, which is left out, narrows the least direct gap by 0.23 eV, and may move the onsets by as much. A solar cell's efficiency could be far from this one.", "The onsets share the error of HSE06's gap. In our tests on 27 semiconductors to which it gave under 1 eV, HSE06 missed the measured gap by 0.2 eV on average.", "The remaining notes are on the crystal's structure and ground state.", "In r²SCAN+rVV10, a gap as narrow as this crystal's is often half the real one, or less."]}, "run_times": {"this_property": ["HSE06 single point with band energies (8 atoms, 54 k-points, bands at 6 k-points): 30 s on 16 vCPUs (AMD EPYC).", "r²SCAN+rVV10 single point with independent-particle optics, 2 runs (8 atoms, 140 k-points): 34 s (1 k-point for the optics, 19 empty bands) and 30 min (49 empty bands) on 4 vCPUs (AMD EPYC).", "Together these used 2.2 vCPU-hours."]}}